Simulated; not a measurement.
{"series": "Ions by the loss of Cl from WF₆₋ₙClₙ, in the gas", "what_changes": "the number of F ligands that Cl replaces, n", "about": "These values are gathered from the members' own records, and the series may have further members that aren't given here. A pair of members is compared in the methods that have both. The methods disagree on it if two put it in opposite orders, each by more than any stated margin, and it's otherwise too close to tell if one is within that margin. Signs are counted likewise. A percentage is null where the mean size is within the margin. Agreement between methods doesn't show that they're right.", "quantities": [{"quantity": "the threshold at 0 K of dissociative attachment, with the electron on what is lost, in eV", "methods_and_checks": ["A threshold is the least energy that an electron has to bring for the parts at rest, with no barrier or resonance calculated, and a negative one means that the step gives out energy. Single points in PySCF, in a triple-zeta basis with diffuse functions (quadruple zeta for CCSD(T)), on ωB97X-D3(BJ) structures, with a shared spin–orbit shift and, unless the value is vertical, zero-point energy. A member may never have been made. Each ion has the lowest form that any start reached. Other isomers weren't searched for, and may lie lower. Thresholds of attachment aren't checked against measurements."], "members": [{"member": "e⁻ + WF5Cl → WF5 + Cl⁻", "ωB97M-V": -0.48, "PBE0-D3(BJ)": -0.24, "r²SCAN-D4": 0.1, "B2GP-PLYP-D3(BJ)": -0.19, "CCSD(T)": -0.32}, {"member": "e⁻ + WF4Cl2 → WF4Cl + Cl⁻", "ωB97M-V": -0.83, "PBE0-D3(BJ)": -0.56, "r²SCAN-D4": -0.24, "B2GP-PLYP-D3(BJ)": -0.51, "CCSD(T)": -0.66}, {"member": "e⁻ + WF3Cl3 → WF3Cl2 + Cl⁻", "ωB97M-V": -1.14, "PBE0-D3(BJ)": -0.84, "r²SCAN-D4": -0.55, "B2GP-PLYP-D3(BJ)": -0.75, "CCSD(T)": -0.94}, {"member": "e⁻ + WF2Cl4 → WF2Cl3 + Cl⁻", "ωB97M-V": -1.4, "PBE0-D3(BJ)": -1.07, "r²SCAN-D4": -0.81, "B2GP-PLYP-D3(BJ)": -0.96, "CCSD(T)": -1.18}, {"member": "e⁻ + WFCl5 → WFCl4 + Cl⁻", "ωB97M-V": -1.6, "PBE0-D3(BJ)": -1.25, "r²SCAN-D4": -1.0, "B2GP-PLYP-D3(BJ)": -1.11, "CCSD(T)": -1.35}, {"member": "e⁻ + WCl6 → WCl5 + Cl⁻", "ωB97M-V": -1.73, "PBE0-D3(BJ)": -1.34, "r²SCAN-D4": -1.11, "B2GP-PLYP-D3(BJ)": -1.2, "CCSD(T)": -1.46}], "agreement": {"margin": 0.05, "all methods": {"on_each_member's_sign": {"agree": 5, "disagree": 1}, "on_each_pair's_order": {"agree": 15, "disagree": 0}}, "PBE0-D3(BJ) against ωB97M-V": {"on_each_member's_sign": {"agree": 6, "disagree": 0}, "on_each_pair's_order": {"agree": 15, "disagree": 0}, "mean_difference": 0.313, "mean_absolute_difference_as_percent_of_the_mean_size": 26.2, "mean_absolute_difference_in_changes_between_members_as_percent_of_their_mean_size": 11.6}, "r²SCAN-D4 against ωB97M-V": {"on_each_member's_sign": {"agree": 5, "disagree": 1}, "on_each_pair's_order": {"agree": 15, "disagree": 0}, "mean_difference": 0.595, "mean_absolute_difference_as_percent_of_the_mean_size": 49.7, "mean_absolute_difference_in_changes_between_members_as_percent_of_their_mean_size": 2.6}, "B2GP-PLYP-D3(BJ) against ωB97M-V": {"on_each_member's_sign": {"agree": 6, "disagree": 0}, "on_each_pair's_order": {"agree": 15, "disagree": 0}, "mean_difference": 0.41, "mean_absolute_difference_as_percent_of_the_mean_size": 34.3, "mean_absolute_difference_in_changes_between_members_as_percent_of_their_mean_size": 20.0}, "CCSD(T) against ωB97M-V": {"on_each_member's_sign": {"agree": 6, "disagree": 0}, "on_each_pair's_order": {"agree": 15, "disagree": 0}, "mean_difference": 0.212, "mean_absolute_difference_as_percent_of_the_mean_size": 17.7, "mean_absolute_difference_in_changes_between_members_as_percent_of_their_mean_size": 9.2}}}, {"quantity": "the threshold at 0 K of dissociative ionisation, in eV", "methods_and_checks": ["A threshold is the least energy that an electron has to bring for the parts at rest, with no barrier or resonance calculated, and a negative one means that the step gives out energy. Single points in PySCF, in a triple-zeta basis with diffuse functions (quadruple zeta for CCSD(T)), on ωB97X-D3(BJ) structures, with a shared spin–orbit shift and, unless the value is vertical, zero-point energy. A member may never have been made. Each ion has the lowest form that any start reached. Other isomers weren't searched for, and may lie lower. The check that follows covers only the members that are marked as within it. On 16 measured thresholds of dissociative ionisation (of halomethanes, three hydrides and three carbonyls), ωB97M-V is off by a mean of 0.25 eV (2.1%), which passes the limit of 3% that was set beforehand, as do its trends."], "members": [{"member": "e⁻ + WF5Cl → WF5⁺ + Cl + 2 e⁻", "ωB97M-V": 12.29, "PBE0-D3(BJ)": 12.29, "r²SCAN-D4": 12.37, "B2GP-PLYP-D3(BJ)": 12.32, "CCSD(T)": 12.32}, {"member": "e⁻ + WF4Cl2 → WF4Cl⁺ + Cl + 2 e⁻", "ωB97M-V": 11.75, "PBE0-D3(BJ)": 11.77, "r²SCAN-D4": 11.85, "B2GP-PLYP-D3(BJ)": 11.77, "CCSD(T)": 11.77}, {"member": "e⁻ + WF3Cl3 → WF3Cl2⁺ + Cl + 2 e⁻", "ωB97M-V": 11.36, "PBE0-D3(BJ)": 11.39, "r²SCAN-D4": 11.47, "B2GP-PLYP-D3(BJ)": 11.39, "CCSD(T)": 11.38}, {"member": "e⁻ + WF2Cl4 → WF2Cl3⁺ + Cl + 2 e⁻", "ωB97M-V": 11.0, "PBE0-D3(BJ)": 11.06, "r²SCAN-D4": 11.13, "B2GP-PLYP-D3(BJ)": 11.04, "CCSD(T)": 11.02}, {"member": "e⁻ + WFCl5 → WFCl4⁺ + Cl + 2 e⁻", "ωB97M-V": 10.82, "PBE0-D3(BJ)": 10.87, "r²SCAN-D4": 10.94, "B2GP-PLYP-D3(BJ)": 10.86, "CCSD(T)": 10.83}, {"member": "e⁻ + WCl6 → WCl5⁺ + Cl + 2 e⁻", "ωB97M-V": 10.68, "PBE0-D3(BJ)": 10.72, "r²SCAN-D4": 10.79, "B2GP-PLYP-D3(BJ)": 10.71, "CCSD(T)": 10.68}], "agreement": {"margin": 0.05, "all methods": {"on_each_member's_sign": {"agree": 6, "disagree": 0}, "on_each_pair's_order": {"agree": 15, "disagree": 0}}, "PBE0-D3(BJ) against ωB97M-V": {"on_each_member's_sign": {"agree": 6, "disagree": 0}, "on_each_pair's_order": {"agree": 15, "disagree": 0}, "mean_difference": 0.0333, "mean_absolute_difference_as_percent_of_the_mean_size": 0.3, "mean_absolute_difference_in_changes_between_members_as_percent_of_their_mean_size": 3.6}, "r²SCAN-D4 against ωB97M-V": {"on_each_member's_sign": {"agree": 6, "disagree": 0}, "on_each_pair's_order": {"agree": 15, "disagree": 0}, "mean_difference": 0.108, "mean_absolute_difference_as_percent_of_the_mean_size": 1.0, "mean_absolute_difference_in_changes_between_members_as_percent_of_their_mean_size": 2.8}, "B2GP-PLYP-D3(BJ) against ωB97M-V": {"on_each_member's_sign": {"agree": 6, "disagree": 0}, "on_each_pair's_order": {"agree": 15, "disagree": 0}, "mean_difference": 0.0317, "mean_absolute_difference_as_percent_of_the_mean_size": 0.3, "mean_absolute_difference_in_changes_between_members_as_percent_of_their_mean_size": 1.2}, "CCSD(T) against ωB97M-V": {"on_each_member's_sign": {"agree": 6, "disagree": 0}, "on_each_pair's_order": {"agree": 15, "disagree": 0}, "mean_difference": 0.0167, "mean_absolute_difference_as_percent_of_the_mean_size": 0.1, "mean_absolute_difference_in_changes_between_members_as_percent_of_their_mean_size": 1.6}}}, {"quantity": "the threshold at 0 K of dissociative attachment, with the electron on what remains, in eV", "methods_and_checks": ["A threshold is the least energy that an electron has to bring for the parts at rest, with no barrier or resonance calculated, and a negative one means that the step gives out energy. Single points in PySCF, in a triple-zeta basis with diffuse functions (quadruple zeta for CCSD(T)), on ωB97X-D3(BJ) structures, with a shared spin–orbit shift and, unless the value is vertical, zero-point energy. A member may never have been made. Each ion has the lowest form that any start reached. Other isomers weren't searched for, and may lie lower. Thresholds of attachment aren't checked against measurements."], "members": [{"member": "e⁻ + WF5Cl → WF5⁻ + Cl", "note": "CCSD(T) is unsure, since its triples move it by 0.66 eV for this value.", "ωB97M-V": 0.76, "PBE0-D3(BJ)": 1.04, "r²SCAN-D4": 1.54, "B2GP-PLYP-D3(BJ)": 1.05, "CCSD(T)": 0.82}, {"member": "e⁻ + WF4Cl2 → WF4Cl⁻ + Cl", "note": "CCSD(T) is unsure, since its triples move it by 0.76 eV for this value.", "ωB97M-V": 0.07, "PBE0-D3(BJ)": 0.48, "r²SCAN-D4": 1.07, "B2GP-PLYP-D3(BJ)": 0.47, "CCSD(T)": 0.2}, {"member": "e⁻ + WF3Cl3 → WF3Cl2⁻ + Cl", "note": "CCSD(T) is unsure, since its triples move it by 0.82 eV for this value.", "ωB97M-V": -0.64, "PBE0-D3(BJ)": -0.19, "r²SCAN-D4": 0.37, "B2GP-PLYP-D3(BJ)": -0.14, "CCSD(T)": -0.45}, {"member": "e⁻ + WF2Cl4 → WF2Cl3⁻ + Cl", "note": "CCSD(T) is unsure, since its triples move it by 0.84 eV for this value.", "ωB97M-V": -1.01, "PBE0-D3(BJ)": -0.51, "r²SCAN-D4": 0.02, "B2GP-PLYP-D3(BJ)": -0.43, "CCSD(T)": -0.78}, {"member": "e⁻ + WFCl5 → WFCl4⁻ + Cl", "note": "CCSD(T) is unsure, since its triples move it by 0.88 eV for this value.", "ωB97M-V": -1.39, "PBE0-D3(BJ)": -0.84, "r²SCAN-D4": -0.35, "B2GP-PLYP-D3(BJ)": -0.72, "CCSD(T)": -1.11}, {"member": "e⁻ + WCl6 → WCl5⁻ + Cl", "note": "CCSD(T) is unsure, since its triples move it by 0.90 eV for this value.", "ωB97M-V": -1.72, "PBE0-D3(BJ)": -1.12, "r²SCAN-D4": -0.67, "B2GP-PLYP-D3(BJ)": -0.96, "CCSD(T)": -1.39}], "agreement": {"margin": 0.05, "all methods": {"on_each_member's_sign": {"agree": 4, "disagree": 1, "too_close_to_tell": 1}, "on_each_pair's_order": {"agree": 15, "disagree": 0}}, "PBE0-D3(BJ) against ωB97M-V": {"on_each_member's_sign": {"agree": 6, "disagree": 0}, "on_each_pair's_order": {"agree": 15, "disagree": 0}, "mean_difference": 0.465, "mean_absolute_difference_as_percent_of_the_mean_size": 49.9, "mean_absolute_difference_in_changes_between_members_as_percent_of_their_mean_size": 12.1}, "r²SCAN-D4 against ωB97M-V": {"on_each_member's_sign": {"agree": 4, "disagree": 1, "too_close_to_tell": 1}, "on_each_pair's_order": {"agree": 15, "disagree": 0}, "mean_difference": 0.985, "mean_absolute_difference_as_percent_of_the_mean_size": 105.7, "mean_absolute_difference_in_changes_between_members_as_percent_of_their_mean_size": 8.7}, "B2GP-PLYP-D3(BJ) against ωB97M-V": {"on_each_member's_sign": {"agree": 6, "disagree": 0}, "on_each_pair's_order": {"agree": 15, "disagree": 0}, "mean_difference": 0.533, "mean_absolute_difference_as_percent_of_the_mean_size": 57.2, "mean_absolute_difference_in_changes_between_members_as_percent_of_their_mean_size": 18.9}, "CCSD(T) against ωB97M-V": {"on_each_member's_sign": {"agree": 6, "disagree": 0}, "on_each_pair's_order": {"agree": 15, "disagree": 0}, "mean_difference": 0.203, "mean_absolute_difference_as_percent_of_the_mean_size": 21.8, "mean_absolute_difference_in_changes_between_members_as_percent_of_their_mean_size": 10.7}}}]}